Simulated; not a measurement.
{"material": "amorphous Lu₀.₇Mg₀.₃O₁.₃₅ on 4H-SiC", "family": "amorphous insulators on GaN and silicon carbide", "design": {"channel": "4H-SiC", "host": "Lu", "guest": "Mg", "share": 0.3, "nitrogen": 0}, "what": "one periodic stack of amorphous Lu₀.₇Mg₀.₃O₁.₃₅ and 4H-SiC(0001), with two interfaces", "formula": "Lu30Mg13C120H24O70Si120", "method": "Quenched from the melt with the learned potential PET-MAD, and partly relaxed in r²SCAN with the channel's inner planes held. The barriers use this stack's line-up, HSE06 edges for the channel, and dielectric-dependent PBE0 edges for the vibrating glass. The channel is two mirrored halves, whose backs are capped with hydrogen and face each other across a gap.", "check_against_measurements": {"summary": "Barriers for holes were compared with 18 photoemission values from three groups, mostly of simple oxides on GaN. A change of insulator within one group's values was 0.63 eV off, against 1.03 eV for predicting no change, but among the metal oxides alone it was hardly better than predicting no change. Barriers for electrons failed the same check (1.6 eV off, no better than no change), and oxynitrides, the interface's own dipole and the other properties are unchecked.", "properties": {"barrier for holes": {"bar": "missed, with an error in a change of 0.63 eV, where 0.5 was allowed and predicting no change gives 1.03", "least_change_taken_as_resolved": "0.65 eV"}}, "failed": {"barrier for electrons": "an error in a change of 1.63 eV, against a bar of 0.50 and 1.60 for predicting no change"}}, "known_limit": "Against 12 measured cases on GaN and SiC, ten of this method's conduction edges were within about 0.8 eV, as often high as low. MgO's was about 3 eV too low, and that of an oxide of Al and Ti 1.5 eV too high. So a change in the barrier for electrons between insulators was no better than predicting none.", "caveats": ["By our own rule, a cell is partly crystallised if its cations' strongest Bragg peak is over half a perfect crystal's. Glassy ones have 0.15 to 0.4 of it, and some lie between.", "The hybrid's gaps of these glasses can miss those of real films by about 2 eV either way. Silica's is 9.9 eV against a measured 8.9 (Afanas'ev and Stesmans, 2000), and MgO's barriers on GaN are 2.3 eV for holes and 0.1 for electrons, against a measured 1.2 and 2.8 (Supardan and colleagues, 2019)."], "quench_ps": 14.4, "partly_crystallised": false, "strongest_bragg_peak_of_the_cations": 0.464, "barriers_ev": {"electrons": 0.048, "holes": 2.473}, "r2scan_gap_at_one_k_point_ev": 2.388, "largest_force_left_ev_angstrom": 0.06, "structure_from_learned_potential": {"lattice_angstrom": [[9.228, 5.328, 0.0], [-9.228, 5.328, 0.0], [0.0, 0.0, 44.157]], "sites_fractional": [["Si", 0.9976, 0.4953, 0.6223], ["Si", 0.1671, 0.842, 0.6205], ["Si", 0.9926, 0.9962, 0.6201], ["Si", 0.1667, 0.3254, 0.6218], ["Si", 0.3282, 0.6573, 0.6212], ["Si", 0.3394, 0.1688, 0.6193], ["Si", 0.5029, 0.4998, 0.6199], ["Si", 0.66, 0.8301, 0.6227], ["Si", 0.4957, 0.9944, 0.6193], ["Si", 0.6679, 0.3337, 0.6201], ["Si", 0.8353, 0.6669, 0.6204], ["Si", 0.8286, 0.1608, 0.6219], ["C", 0.1641, 0.6665, 0.6085], ["C", 0.3345, 0.0008, 0.6053], ["C", 0.1658, 0.1613, 0.6067], ["C", 0.3314, 0.4943, 0.6066], ["C", 0.4945, 0.8266, 0.6068], ["C", 0.5031, 0.3348, 0.6054], ["C", 0.6678, 0.6685, 0.607], ["C", 0.8264, 0.9959, 0.6067], ["C", 0.6645, 0.164, 0.6068], ["C", 0.8349, 0.4988, 0.6064], ["C", 0.9984, 0.8336, 0.6058], ["C", 0.9992, 0.3293, 0.6083], ["Si", 0.1659, 0.6666, 0.5644], ["Si", 0.3334, 0.0001, 0.563], ["Si", 0.1664, 0.1658, 0.5637], ["Si", 0.3328, 0.4989, 0.5637], ["Si", 0.4991, 0.8318, 0.5638], ["Si", 0.5007, 0.3338, 0.5631], ["Si", 0.6671, 0.6676, 0.5639], ["Si", 0.8316, 0.999, 0.5638], ["Si", 0.6665, 0.1663, 0.5637], ["Si", 0.8338, 0.4998, 0.5636], ["Si", 0.9996, 0.8334, 0.5634], ["Si", 0.9998, 0.3326, 0.5644], ["C", 0.1667, 0.5, 0.5494], ["C", 0.3333, 0.8333, 0.5494], ["C", 0.1667, 1.0, 0.5494], ["C", 0.3333, 0.3333, 0.5494], ["C", 0.5, 0.6667, 0.5494], ["C", 0.5, 0.1667, 0.5494], ["C", 0.6667, 0.5, 0.5494], ["C", 0.8333, 0.8333, 0.5494], ["C", 0.6667, 1.0, 0.5494], ["C", 0.8333, 0.3333, 0.5494], ["C", 0.0, 0.6667, 0.5494], ["C", 0.0, 0.1667, 0.5494], ["Si", 0.1667, 0.5, 0.5066], ["Si", 0.3333, 0.8333, 0.5066], ["Si", 0.1667, 1.0, 0.5066], ["Si", 0.3333, 0.3333, 0.5066], ["Si", 0.5, 0.6667, 0.5066], ["Si", 0.5, 0.1667, 0.5066], ["Si", 0.6667, 0.5, 0.5066], ["Si", 0.8333, 0.8333, 0.5066], ["Si", 0.6667, 1.0, 0.5066], ["Si", 0.8333, 0.3333, 0.5066], ["Si", 0.0, 0.6667, 0.5066], ["Si", 0.0, 0.1667, 0.5066], ["C", 0.1667, 0.6667, 0.4923], ["C", 0.3333, 0.0, 0.4923], ["C", 0.1667, 0.1667, 0.4923], ["C", 0.3333, 0.5, 0.4923], ["C", 0.5, 0.8333, 0.4923], ["C", 0.5, 0.3333, 0.4923], ["C", 0.6667, 0.6667, 0.4923], ["C", 0.8333, 0.0, 0.4923], ["C", 0.6667, 0.1667, 0.4923], ["C", 0.8333, 0.5, 0.4923], ["C", 0.0, 0.8333, 0.4923], ["C", 0.0, 0.3333, 0.4923], ["Si", 0.1667, 0.6667, 0.4495], ["Si", 0.3333, 0.0, 0.4495], ["Si", 0.1667, 0.1667, 0.4495], ["Si", 0.3333, 0.5, 0.4495], ["Si", 0.5, 0.8333, 0.4495], ["Si", 0.5, 0.3333, 0.4495], ["Si", 0.6667, 0.6667, 0.4495], ["Si", 0.8333, 0.0, 0.4495], ["Si", 0.6667, 0.1667, 0.4495], ["Si", 0.8333, 0.5, 0.4495], ["Si", 0.0, 0.8333, 0.4495], ["Si", 0.0, 0.3333, 0.4495], ["C", 1.0, 0.5, 0.4354], ["C", 0.1667, 0.8333, 0.4354], ["C", 0.0, 0.0, 0.4354], ["C", 0.1667, 0.3333, 0.4354], ["C", 0.3333, 0.6667, 0.4354], ["C", 0.3333, 0.1667, 0.4354], ["C", 0.5, 0.5, 0.4354], ["C", 0.6667, 0.8333, 0.4354], ["C", 0.5, 1.0, 0.4354], ["C", 0.6667, 0.3333, 0.4354], ["C", 0.8333, 0.6667, 0.4354], ["C", 0.8333, 0.1667, 0.4354], ["Si", 1.0, 0.5, 0.3925], ["Si", 0.1667, 0.8333, 0.3925], ["Si", 0.0, 0.0, 0.3925], ["Si", 0.1667, 0.3333, 0.3925], ["Si", 0.3333, 0.6667, 0.3925], ["Si", 0.3333, 0.1667, 0.3925], ["Si", 0.5, 0.5, 0.3925], ["Si", 0.6667, 0.8333, 0.3925], ["Si", 0.5, 1.0, 0.3925], ["Si", 0.6667, 0.3333, 0.3925], ["Si", 0.8333, 0.6667, 0.3925], ["Si", 0.8333, 0.1667, 0.3925], ["C", 0.1667, 0.6667, 0.3782], ["C", 0.3333, 0.0, 0.3782], ["C", 0.1667, 0.1667, 0.3782], ["C", 0.3333, 0.5, 0.3782], ["C", 0.5, 0.8333, 0.3782], ["C", 0.5, 0.3333, 0.3782], ["C", 0.6667, 0.6667, 0.3782], ["C", 0.8333, 0.0, 0.3782], ["C", 0.6667, 0.1667, 0.3782], ["C", 0.8333, 0.5, 0.3782], ["C", 0.0, 0.8333, 0.3782], ["C", 0.0, 0.3333, 0.3782], ["H", 0.1667, 0.6667, 0.354], ["H", 0.3333, 0.0, 0.354], ["H", 0.1667, 0.1667, 0.354], ["H", 0.3333, 0.5, 0.354], ["H", 0.5, 0.8333, 0.354], ["H", 0.5, 0.3333, 0.354], ["H", 0.6667, 0.6667, 0.354], ["H", 0.8333, 0.0, 0.354], ["H", 0.6667, 0.1667, 0.354], ["H", 0.8333, 0.5, 0.354], ["H", 0.0, 0.8333, 0.354], ["H", 0.0, 0.3333, 0.354], ["Si", 0.0006, 0.5013, 0.9995], ["Si", 0.1706, 0.8388, 0.0001], ["Si", 0.0082, 0.0091, 0.9998], ["Si", 0.1753, 0.3424, 0.0013], ["Si", 0.3372, 0.6724, 0.9999], ["Si", 0.3371, 0.171, 0.9982], ["Si", 0.5028, 0.5076, 0.0002], ["Si", 0.6695, 0.8397, 0.9999], ["Si", 0.5055, 0.0076, 1.0], ["Si", 0.6693, 0.3373, 0.9993], ["Si", 0.837, 0.6717, 0.0006], ["Si", 0.8383, 0.1739, 0.9996], ["C", 0.168, 0.6698, 0.0134], ["C", 0.3371, 0.0043, 0.0138], ["C", 0.1725, 0.172, 0.0144], ["C", 0.3396, 0.5089, 0.0152], ["C", 0.5035, 0.8395, 0.0141], ["C", 0.5028, 0.3383, 0.0131], ["C", 0.671, 0.6731, 0.014], ["C", 0.838, 0.0057, 0.0133], ["C", 0.6711, 0.1725, 0.014], ["C", 0.8348, 0.5036, 0.0139], ["C", 0.0036, 0.8388, 0.0138], ["C", 0.0034, 0.3377, 0.0144], ["Si", 0.1668, 0.667, 0.0567], ["Si", 0.3339, 0.0007, 0.0568], ["Si", 0.1678, 0.1673, 0.057], ["Si", 0.3346, 0.5017, 0.0574], ["Si", 0.5005, 0.8343, 0.057], ["Si", 0.5002, 0.3339, 0.0565], ["Si", 0.6673, 0.6677, 0.057], ["Si", 0.8342, 0.0011, 0.0567], ["Si", 0.6674, 0.1678, 0.057], ["Si", 0.8333, 0.5003, 0.057], ["Si", 0.0006, 0.8343, 0.057], ["Si", 0.0002, 0.3339, 0.057], ["C", 0.1667, 0.5, 0.0712], ["C", 0.3333, 0.8333, 0.0712], ["C", 0.1667, 1.0, 0.0712], ["C", 0.3333, 0.3333, 0.0712], ["C", 0.5, 0.6667, 0.0712], ["C", 0.5, 0.1667, 0.0712], ["C", 0.6667, 0.5, 0.0712], ["C", 0.8333, 0.8333, 0.0712], ["C", 0.6667, 1.0, 0.0712], ["C", 0.8333, 0.3333, 0.0712], ["C", 0.0, 0.6667, 0.0712], ["C", 0.0, 0.1667, 0.0712], ["Si", 0.1667, 0.5, 0.114], ["Si", 0.3333, 0.8333, 0.114], ["Si", 0.1667, 1.0, 0.114], ["Si", 0.3333, 0.3333, 0.114], ["Si", 0.5, 0.6667, 0.114], ["Si", 0.5, 0.1667, 0.114], ["Si", 0.6667, 0.5, 0.114], ["Si", 0.8333, 0.8333, 0.114], ["Si", 0.6667, 1.0, 0.114], ["Si", 0.8333, 0.3333, 0.114], ["Si", 0.0, 0.6667, 0.114], ["Si", 0.0, 0.1667, 0.114], ["C", 0.1667, 0.6667, 0.1283], ["C", 0.3333, 0.0, 0.1283], ["C", 0.1667, 0.1667, 0.1283], ["C", 0.3333, 0.5, 0.1283], ["C", 0.5, 0.8333, 0.1283], ["C", 0.5, 0.3333, 0.1283], ["C", 0.6667, 0.6667, 0.1283], ["C", 0.8333, 0.0, 0.1283], ["C", 0.6667, 0.1667, 0.1283], ["C", 0.8333, 0.5, 0.1283], ["C", 0.0, 0.8333, 0.1283], ["C", 0.0, 0.3333, 0.1283], ["Si", 0.1667, 0.6667, 0.1711], ["Si", 0.3333, 0.0, 0.1711], ["Si", 0.1667, 0.1667, 0.1711], ["Si", 0.3333, 0.5, 0.1711], ["Si", 0.5, 0.8333, 0.1711], ["Si", 0.5, 0.3333, 0.1711], ["Si", 0.6667, 0.6667, 0.1711], ["Si", 0.8333, 0.0, 0.1711], ["Si", 0.6667, 0.1667, 0.1711], ["Si", 0.8333, 0.5, 0.1711], ["Si", 0.0, 0.8333, 0.1711], ["Si", 0.0, 0.3333, 0.1711], ["C", 1.0, 0.5, 0.1852], ["C", 0.1667, 0.8333, 0.1852], ["C", 0.0, 0.0, 0.1852], ["C", 0.1667, 0.3333, 0.1852], ["C", 0.3333, 0.6667, 0.1852], ["C", 0.3333, 0.1667, 0.1852], ["C", 0.5, 0.5, 0.1852], ["C", 0.6667, 0.8333, 0.1852], ["C", 0.5, 1.0, 0.1852], ["C", 0.6667, 0.3333, 0.1852], ["C", 0.8333, 0.6667, 0.1852], ["C", 0.8333, 0.1667, 0.1852], ["Si", 1.0, 0.5, 0.2281], ["Si", 0.1667, 0.8333, 0.2281], ["Si", 0.0, 0.0, 0.2281], ["Si", 0.1667, 0.3333, 0.2281], ["Si", 0.3333, 0.6667, 0.2281], ["Si", 0.3333, 0.1667, 0.2281], ["Si", 0.5, 0.5, 0.2281], ["Si", 0.6667, 0.8333, 0.2281], ["Si", 0.5, 1.0, 0.2281], ["Si", 0.6667, 0.3333, 0.2281], ["Si", 0.8333, 0.6667, 0.2281], ["Si", 0.8333, 0.1667, 0.2281], ["C", 0.1667, 0.6667, 0.2424], ["C", 0.3333, 0.0, 0.2424], ["C", 0.1667, 0.1667, 0.2424], ["C", 0.3333, 0.5, 0.2424], ["C", 0.5, 0.8333, 0.2424], ["C", 0.5, 0.3333, 0.2424], ["C", 0.6667, 0.6667, 0.2424], ["C", 0.8333, 0.0, 0.2424], ["C", 0.6667, 0.1667, 0.2424], ["C", 0.8333, 0.5, 0.2424], ["C", 0.0, 0.8333, 0.2424], ["C", 0.0, 0.3333, 0.2424], ["H", 0.1667, 0.6667, 0.2666], ["H", 0.3333, 0.0, 0.2666], ["H", 0.1667, 0.1667, 0.2666], ["H", 0.3333, 0.5, 0.2666], ["H", 0.5, 0.8333, 0.2666], ["H", 0.5, 0.3333, 0.2666], ["H", 0.6667, 0.6667, 0.2666], ["H", 0.8333, 0.0, 0.2666], ["H", 0.6667, 0.1667, 0.2666], ["H", 0.8333, 0.5, 0.2666], ["H", 0.0, 0.8333, 0.2666], ["H", 0.0, 0.3333, 0.2666], ["Lu", 0.2571, 0.8916, 0.8661], ["O", 0.844, 0.6643, 0.6572], ["O", 0.98, 0.4095, 0.84], ["O", 0.1665, 0.8687, 0.657], ["O", 0.3069, 0.4973, 0.9048], ["Lu", 0.0389, 0.1426, 0.7524], ["Lu", 0.8761, 0.6981, 0.8703], ["O", 0.1695, 0.8416, 0.9623], ["O", 0.772, 0.5289, 0.8371], ["O", 0.683, 0.6771, 0.906], ["O", 0.8516, 0.0303, 0.9111], ["O", 0.4795, 0.3543, 0.8431], ["Lu", 0.1368, 0.511, 0.8797], ["O", 0.0654, 0.7632, 0.7744], ["O", 0.2225, 0.7633, 0.7154], ["Mg", 0.6824, 0.0254, 0.9353], ["Lu", 0.399, 0.2708, 0.7442], ["O", 0.8192, 0.3774, 0.7782], ["O", 0.9826, 0.2205, 0.7914], ["O", 0.932, 0.9363, 0.7814], ["O", 0.5064, 0.3373, 0.9047], ["O", 0.3331, 0.0848, 0.7139], ["Mg", 0.6147, 0.0193, 0.8732], ["Mg", 0.7624, 0.4668, 0.7446], ["O", 0.5283, 0.8664, 0.9088], ["Lu", 0.8164, 0.9824, 0.6916], ["O", 0.9919, 0.4897, 0.6605], ["Mg", 0.48, 0.0284, 0.8099], ["O", 0.3454, 0.6855, 0.9628], ["O", 0.6668, 0.0226, 0.787], ["O", 0.9769, 0.9972, 0.6571], ["Lu", 0.3514, 0.8538, 0.9336], ["Lu", 0.9795, 0.0701, 0.8701], ["Lu", 0.4417, 0.8127, 0.6883], ["O", 0.8694, 0.6167, 0.7154], ["Lu", 0.7758, 0.9209, 0.811], ["O", 0.0081, 0.8453, 0.9072], ["Lu", 0.3473, 0.4612, 0.6876], ["O", 0.917, 0.8812, 0.8425], ["O", 0.7045, 0.3083, 0.7146], ["Lu", 0.6549, 0.498, 0.934], ["O", 0.4835, 0.9832, 0.6568], ["Lu", 0.2812, 0.9445, 0.7526], ["O", 0.1591, 0.1655, 0.9032], ["O", 0.5326, 0.4514, 0.7147], ["Lu", 0.9749, 0.5678, 0.8083], ["O", 0.6688, 0.8456, 0.9624], ["O", 0.0641, 0.7273, 0.8441], ["Lu", 0.6001, 0.5281, 0.8101], ["Lu", 0.8872, 0.7865, 0.7461], ["Lu", 0.3318, 0.3471, 0.879], ["O", 0.6733, 0.3386, 0.6575], ["Lu", 0.651, 0.3372, 0.87], ["O", 0.6619, 0.1797, 0.9068], ["Lu", 0.8406, 0.855, 0.9339], ["O", 0.7121, 0.5903, 0.7682], ["O", 0.191, 0.3572, 0.9656], ["O", 0.6697, 0.3348, 0.9614], ["O", 0.1624, 0.2202, 0.8413], ["O", 0.019, 0.0169, 0.9622], ["Lu", 0.3144, 0.2098, 0.8121], ["O", 0.3403, 0.1622, 0.9615], ["Lu", 0.7162, 0.1773, 0.7491], ["Mg", 0.8303, 0.3325, 0.9326], ["Lu", 0.5187, 0.1553, 0.6857], ["O", 0.7939, 0.0586, 0.8479], ["Lu", 0.3757, 0.6933, 0.8178], ["O", 0.8389, 0.1798, 0.9621], ["Mg", 0.8594, 0.3125, 0.6854], ["O", 0.9884, 0.3494, 0.9068], ["O", 0.1765, 0.3099, 0.6588], ["O", 0.5119, 0.5249, 0.9631], ["Mg", 0.5614, 0.6052, 0.7424], ["O", 0.3963, 0.6291, 0.7242], ["O", 0.9848, 0.4951, 0.9625], ["O", 0.8853, 0.1771, 0.7215], ["O", 0.3602, 0.1773, 0.6563], ["O", 0.2238, 0.2762, 0.7192], ["O", 0.2887, 0.5108, 0.8455], ["Mg", 0.497, 0.1759, 0.9328], ["O", 0.5158, 0.0192, 0.9624], ["Mg", 0.1839, 0.0313, 0.9323], ["O", 0.8189, 0.152, 0.6592], ["Mg", 0.1298, 0.3725, 0.8179], ["O", 0.3228, 0.6359, 0.6586], ["Lu", 0.8128, 0.2284, 0.8171], ["O", 0.4122, 0.4049, 0.782], ["O", 0.6124, 0.168, 0.8406], ["Lu", 0.0356, 0.6861, 0.6832], ["O", 0.995, 0.9728, 0.7167], ["O", 0.3353, 0.0142, 0.9076], ["O", 0.5151, 0.5021, 0.6567], ["O", 0.5813, 0.7174, 0.8078], ["O", 0.8312, 0.513, 0.9043], ["Lu", 0.014, 0.6648, 0.9333], ["Lu", 0.0438, 0.2277, 0.9344], ["O", 0.8406, 0.6738, 0.9625], ["Mg", 0.0644, 0.8948, 0.8085], ["O", 0.4296, 0.8751, 0.8451], ["Lu", 0.4792, 0.6572, 0.9287], ["O", 0.377, 0.8126, 0.7732], ["O", 0.2102, 0.1003, 0.7698], ["O", 0.5619, 0.9926, 0.7193], ["O", 0.4811, 0.1387, 0.7714], ["O", 0.1668, 0.5502, 0.7938], ["O", 0.1849, 0.7085, 0.9016], ["Lu", 0.1705, 0.101, 0.6843], ["O", 0.6955, 0.8135, 0.7331], ["Lu", 0.2241, 0.6246, 0.7493], ["Mg", 0.5666, 0.8718, 0.7539], ["Mg", 0.6829, 0.5121, 0.6814], ["O", 0.6432, 0.8336, 0.6604], ["O", 0.2733, 0.0016, 0.8239]]}, "structure_after_r2scan": {"lattice_angstrom": [[9.228, 5.328, 0.0], [-9.228, 5.328, 0.0], [0.0, 0.0, 44.157]], "sites_fractional": [["Si", 0.997, 0.4953, 0.6222], ["Si", 0.1718, 0.8345, 0.6201], ["Si", 0.994, 0.9958, 0.6203], ["Si", 0.1675, 0.3278, 0.6219], ["Si", 0.3308, 0.659, 0.6209], ["Si", 0.3349, 0.1656, 0.6193], ["Si", 0.5007, 0.4982, 0.6202], ["Si", 0.6621, 0.8292, 0.6221], ["Si", 0.4986, 0.9967, 0.6195], ["Si", 0.6665, 0.3326, 0.6203], ["Si", 0.8312, 0.6652, 0.6199], ["Si", 0.8299, 0.1605, 0.6216], ["C", 0.1647, 0.6622, 0.6075], ["C", 0.3344, 0.9994, 0.6054], ["C", 0.1647, 0.1622, 0.6066], ["C", 0.3319, 0.4952, 0.6066], ["C", 0.4962, 0.8284, 0.6068], ["C", 0.5008, 0.3324, 0.6059], ["C", 0.6656, 0.6658, 0.6063], ["C", 0.8288, 0.9959, 0.6064], ["C", 0.6662, 0.1649, 0.6067], ["C", 0.8336, 0.4982, 0.6066], ["C", 0.0011, 0.8319, 0.607], ["C", 0.9994, 0.3298, 0.6084], ["Si", 0.1659, 0.6654, 0.564], ["Si", 0.3334, 0.9998, 0.5631], ["Si", 0.1661, 0.166, 0.5638], ["Si", 0.3329, 0.499, 0.5638], ["Si", 0.4993, 0.8321, 0.5638], ["Si", 0.5004, 0.3334, 0.5634], ["Si", 0.6664, 0.6668, 0.5637], ["Si", 0.8321, 0.9991, 0.5638], ["Si", 0.6667, 0.1664, 0.5638], ["Si", 0.8335, 0.4995, 0.5637], ["Si", 0.0003, 0.8332, 0.5638], ["Si", 1.0, 0.3328, 0.5645], ["C", 0.1667, 0.5, 0.5494], ["C", 0.3333, 0.8333, 0.5494], ["C", 0.1667, 1.0, 0.5494], ["C", 0.3333, 0.3333, 0.5494], ["C", 0.5, 0.6667, 0.5494], ["C", 0.5, 0.1667, 0.5494], ["C", 0.6667, 0.5, 0.5494], ["C", 0.8333, 0.8333, 0.5494], ["C", 0.6667, 1.0, 0.5494], ["C", 0.8333, 0.3333, 0.5494], ["C", 0.0, 0.6667, 0.5494], ["C", 0.0, 0.1667, 0.5494], ["Si", 0.1667, 0.5, 0.5066], ["Si", 0.3333, 0.8333, 0.5066], ["Si", 0.1667, 1.0, 0.5066], ["Si", 0.3333, 0.3333, 0.5066], ["Si", 0.5, 0.6667, 0.5066], ["Si", 0.5, 0.1667, 0.5066], ["Si", 0.6667, 0.5, 0.5066], ["Si", 0.8333, 0.8333, 0.5066], ["Si", 0.6667, 1.0, 0.5066], ["Si", 0.8333, 0.3333, 0.5066], ["Si", 0.0, 0.6667, 0.5066], ["Si", 0.0, 0.1667, 0.5066], ["C", 0.1667, 0.6667, 0.4923], ["C", 0.3333, 0.0, 0.4923], ["C", 0.1667, 0.1667, 0.4923], ["C", 0.3333, 0.5, 0.4923], ["C", 0.5, 0.8333, 0.4923], ["C", 0.5, 0.3333, 0.4923], ["C", 0.6667, 0.6667, 0.4923], ["C", 0.8333, 0.0, 0.4923], ["C", 0.6667, 0.1667, 0.4923], ["C", 0.8333, 0.5, 0.4923], ["C", 0.0, 0.8333, 0.4923], ["C", 0.0, 0.3333, 0.4923], ["Si", 0.1667, 0.6667, 0.4495], ["Si", 0.3333, 0.0, 0.4495], ["Si", 0.1667, 0.1667, 0.4495], ["Si", 0.3333, 0.5, 0.4495], ["Si", 0.5, 0.8333, 0.4495], ["Si", 0.5, 0.3333, 0.4495], ["Si", 0.6667, 0.6667, 0.4495], ["Si", 0.8333, 0.0, 0.4495], ["Si", 0.6667, 0.1667, 0.4495], ["Si", 0.8333, 0.5, 0.4495], ["Si", 0.0, 0.8333, 0.4495], ["Si", 0.0, 0.3333, 0.4495], ["C", 1.0, 0.5, 0.4354], ["C", 0.1667, 0.8333, 0.4354], ["C", 0.0, 0.0, 0.4354], ["C", 0.1667, 0.3333, 0.4354], ["C", 0.3333, 0.6667, 0.4354], ["C", 0.3333, 0.1667, 0.4354], ["C", 0.5, 0.5, 0.4354], ["C", 0.6667, 0.8333, 0.4354], ["C", 0.5, 1.0, 0.4354], ["C", 0.6667, 0.3333, 0.4354], ["C", 0.8333, 0.6667, 0.4354], ["C", 0.8333, 0.1667, 0.4354], ["Si", 1.0, 0.5, 0.3925], ["Si", 0.1667, 0.8333, 0.3925], ["Si", 0.0, 0.0, 0.3925], ["Si", 0.1667, 0.3333, 0.3925], ["Si", 0.3333, 0.6667, 0.3925], ["Si", 0.3333, 0.1667, 0.3925], ["Si", 0.5, 0.5, 0.3925], ["Si", 0.6667, 0.8333, 0.3925], ["Si", 0.5, 1.0, 0.3925], ["Si", 0.6667, 0.3333, 0.3925], ["Si", 0.8333, 0.6667, 0.3925], ["Si", 0.8333, 0.1667, 0.3925], ["C", 0.1667, 0.6667, 0.3782], ["C", 0.3333, 0.0, 0.3782], ["C", 0.1667, 0.1667, 0.3782], ["C", 0.3333, 0.5, 0.3782], ["C", 0.5, 0.8333, 0.3782], ["C", 0.5, 0.3333, 0.3782], ["C", 0.6667, 0.6667, 0.3782], ["C", 0.8333, 0.0, 0.3782], ["C", 0.6667, 0.1667, 0.3782], ["C", 0.8333, 0.5, 0.3782], ["C", 0.0, 0.8333, 0.3782], ["C", 0.0, 0.3333, 0.3782], ["H", 0.1667, 0.6667, 0.354], ["H", 0.3333, 0.0, 0.354], ["H", 0.1667, 0.1667, 0.354], ["H", 0.3333, 0.5, 0.354], ["H", 0.5, 0.8333, 0.354], ["H", 0.5, 0.3333, 0.354], ["H", 0.6667, 0.6667, 0.354], ["H", 0.8333, 0.0, 0.354], ["H", 0.6667, 0.1667, 0.354], ["H", 0.8333, 0.5, 0.354], ["H", 0.0, 0.8333, 0.354], ["H", 0.0, 0.3333, 0.354], ["Si", 0.9973, 0.4979, 0.9995], ["Si", 0.1668, 0.8355, 0.0], ["Si", 0.0043, 0.0057, 1.0], ["Si", 0.1717, 0.339, 0.0011], ["Si", 0.3338, 0.6692, 0.9998], ["Si", 0.333, 0.1675, 0.9983], ["Si", 0.4991, 0.5044, 0.0003], ["Si", 0.6657, 0.8364, 1.0], ["Si", 0.5018, 0.0042, 0.0], ["Si", 0.6658, 0.3336, 0.9996], ["Si", 0.8334, 0.6681, 0.0007], ["Si", 0.8347, 0.1705, 0.9997], ["C", 0.1651, 0.667, 0.0133], ["C", 0.3338, 0.0014, 0.0138], ["C", 0.1693, 0.1693, 0.0143], ["C", 0.336, 0.5056, 0.0151], ["C", 0.5003, 0.8366, 0.0141], ["C", 0.4996, 0.3354, 0.0131], ["C", 0.6679, 0.6702, 0.0141], ["C", 0.8347, 0.0028, 0.0134], ["C", 0.6679, 0.1693, 0.0141], ["C", 0.832, 0.5007, 0.014], ["C", 0.0005, 0.8359, 0.0138], ["C", 0.0005, 0.3348, 0.0143], ["Si", 0.1663, 0.6664, 0.0566], ["Si", 0.3333, 0.0001, 0.0567], ["Si", 0.1673, 0.1668, 0.0568], ["Si", 0.3339, 0.5012, 0.0572], ["Si", 0.5, 0.8338, 0.0569], ["Si", 0.4996, 0.3334, 0.0564], ["Si", 0.6668, 0.6673, 0.057], ["Si", 0.8337, 0.0006, 0.0567], ["Si", 0.6669, 0.1671, 0.0569], ["Si", 0.8328, 0.4997, 0.0569], ["Si", 0.0001, 0.8338, 0.0569], ["Si", 0.9998, 0.3334, 0.0569], ["C", 0.1667, 0.5, 0.0712], ["C", 0.3333, 0.8333, 0.0712], ["C", 0.1667, 1.0, 0.0712], ["C", 0.3333, 0.3333, 0.0712], ["C", 0.5, 0.6667, 0.0712], ["C", 0.5, 0.1667, 0.0712], ["C", 0.6667, 0.5, 0.0712], ["C", 0.8333, 0.8333, 0.0712], ["C", 0.6667, 1.0, 0.0712], ["C", 0.8333, 0.3333, 0.0712], ["C", 0.0, 0.6667, 0.0712], ["C", 0.0, 0.1667, 0.0712], ["Si", 0.1667, 0.5, 0.114], ["Si", 0.3333, 0.8333, 0.114], ["Si", 0.1667, 1.0, 0.114], ["Si", 0.3333, 0.3333, 0.114], ["Si", 0.5, 0.6667, 0.114], ["Si", 0.5, 0.1667, 0.114], ["Si", 0.6667, 0.5, 0.114], ["Si", 0.8333, 0.8333, 0.114], ["Si", 0.6667, 1.0, 0.114], ["Si", 0.8333, 0.3333, 0.114], ["Si", 0.0, 0.6667, 0.114], ["Si", 0.0, 0.1667, 0.114], ["C", 0.1667, 0.6667, 0.1283], ["C", 0.3333, 0.0, 0.1283], ["C", 0.1667, 0.1667, 0.1283], ["C", 0.3333, 0.5, 0.1283], ["C", 0.5, 0.8333, 0.1283], ["C", 0.5, 0.3333, 0.1283], ["C", 0.6667, 0.6667, 0.1283], ["C", 0.8333, 0.0, 0.1283], ["C", 0.6667, 0.1667, 0.1283], ["C", 0.8333, 0.5, 0.1283], ["C", 0.0, 0.8333, 0.1283], ["C", 0.0, 0.3333, 0.1283], ["Si", 0.1667, 0.6667, 0.1711], ["Si", 0.3333, 0.0, 0.1711], ["Si", 0.1667, 0.1667, 0.1711], ["Si", 0.3333, 0.5, 0.1711], ["Si", 0.5, 0.8333, 0.1711], ["Si", 0.5, 0.3333, 0.1711], ["Si", 0.6667, 0.6667, 0.1711], ["Si", 0.8333, 0.0, 0.1711], ["Si", 0.6667, 0.1667, 0.1711], ["Si", 0.8333, 0.5, 0.1711], ["Si", 0.0, 0.8333, 0.1711], ["Si", 0.0, 0.3333, 0.1711], ["C", 1.0, 0.5, 0.1852], ["C", 0.1667, 0.8333, 0.1852], ["C", 0.0, 0.0, 0.1852], ["C", 0.1667, 0.3333, 0.1852], ["C", 0.3333, 0.6667, 0.1852], ["C", 0.3333, 0.1667, 0.1852], ["C", 0.5, 0.5, 0.1852], ["C", 0.6667, 0.8333, 0.1852], ["C", 0.5, 1.0, 0.1852], ["C", 0.6667, 0.3333, 0.1852], ["C", 0.8333, 0.6667, 0.1852], ["C", 0.8333, 0.1667, 0.1852], ["Si", 1.0, 0.5, 0.2281], ["Si", 0.1667, 0.8333, 0.2281], ["Si", 0.0, 0.0, 0.2281], ["Si", 0.1667, 0.3333, 0.2281], ["Si", 0.3333, 0.6667, 0.2281], ["Si", 0.3333, 0.1667, 0.2281], ["Si", 0.5, 0.5, 0.2281], ["Si", 0.6667, 0.8333, 0.2281], ["Si", 0.5, 1.0, 0.2281], ["Si", 0.6667, 0.3333, 0.2281], ["Si", 0.8333, 0.6667, 0.2281], ["Si", 0.8333, 0.1667, 0.2281], ["C", 0.1667, 0.6667, 0.2424], ["C", 0.3333, 0.0, 0.2424], ["C", 0.1667, 0.1667, 0.2424], ["C", 0.3333, 0.5, 0.2424], ["C", 0.5, 0.8333, 0.2424], ["C", 0.5, 0.3333, 0.2424], ["C", 0.6667, 0.6667, 0.2424], ["C", 0.8333, 0.0, 0.2424], ["C", 0.6667, 0.1667, 0.2424], ["C", 0.8333, 0.5, 0.2424], ["C", 0.0, 0.8333, 0.2424], ["C", 0.0, 0.3333, 0.2424], ["H", 0.1667, 0.6667, 0.2666], ["H", 0.3333, 0.0, 0.2666], ["H", 0.1667, 0.1667, 0.2666], ["H", 0.3333, 0.5, 0.2666], ["H", 0.5, 0.8333, 0.2666], ["H", 0.5, 0.3333, 0.2666], ["H", 0.6667, 0.6667, 0.2666], ["H", 0.8333, 0.0, 0.2666], ["H", 0.6667, 0.1667, 0.2666], ["H", 0.8333, 0.5, 0.2666], ["H", 0.0, 0.8333, 0.2666], ["H", 0.0, 0.3333, 0.2666], ["Lu", 0.2388, 0.8814, 0.8663], ["O", 0.8296, 0.6623, 0.6569], ["O", 0.9623, 0.3965, 0.8405], ["O", 0.1896, 0.8386, 0.6574], ["O", 0.2971, 0.4895, 0.9046], ["Lu", 0.0186, 0.1373, 0.7524], ["Lu", 0.8559, 0.6864, 0.8713], ["O", 0.163, 0.8351, 0.9621], ["O", 0.7557, 0.5143, 0.838], ["O", 0.6744, 0.6684, 0.9062], ["O", 0.8402, 0.0212, 0.9111], ["O", 0.4642, 0.3418, 0.8435], ["Lu", 0.1252, 0.5014, 0.8799], ["O", 0.0472, 0.744, 0.7747], ["O", 0.1832, 0.7691, 0.7172], ["Mg", 0.6741, 0.0182, 0.9353], ["Lu", 0.3855, 0.2803, 0.7444], ["O", 0.8024, 0.367, 0.7786], ["O", 0.9573, 0.202, 0.7924], ["O", 0.9243, 0.9268, 0.782], ["O", 0.4942, 0.3293, 0.9051], ["O", 0.3177, 0.094, 0.7139], ["Mg", 0.5964, 0.0052, 0.8732], ["Mg", 0.7491, 0.4626, 0.7463], ["O", 0.519, 0.8569, 0.909], ["Lu", 0.8029, 0.9762, 0.6904], ["O", 0.9857, 0.4925, 0.6607], ["Mg", 0.4591, 0.0108, 0.8091], ["O", 0.3407, 0.6812, 0.9627], ["O", 0.6438, 0.0136, 0.7862], ["O", 0.9812, 0.9957, 0.6574], ["Lu", 0.3438, 0.8479, 0.9335], ["Lu", 0.9603, 0.0566, 0.8697], ["Lu", 0.3668, 0.818, 0.6878], ["O", 0.8448, 0.607, 0.7154], ["Lu", 0.7593, 0.9145, 0.809], ["O", 0.9986, 0.8368, 0.9065], ["Lu", 0.3456, 0.4842, 0.6888], ["O", 0.8899, 0.8643, 0.8427], ["O", 0.6804, 0.306, 0.7156], ["Lu", 0.6458, 0.4884, 0.9345], ["O", 0.4924, 0.9943, 0.6568], ["Lu", 0.2649, 0.9559, 0.7535], ["O", 0.1454, 0.1536, 0.9029], ["O", 0.5159, 0.4662, 0.7159], ["Lu", 0.9549, 0.5538, 0.8095], ["O", 0.6633, 0.8406, 0.9624], ["O", 0.0446, 0.7195, 0.8439], ["Lu", 0.5847, 0.5216, 0.8117], ["Lu", 0.8699, 0.7816, 0.7459], ["Lu", 0.3166, 0.3346, 0.8793], ["O", 0.6695, 0.3359, 0.658], ["Lu", 0.6352, 0.3237, 0.8706], ["O", 0.6511, 0.1712, 0.9069], ["Lu", 0.8331, 0.8484, 0.9342], ["O", 0.7, 0.5855, 0.77], ["O", 0.1841, 0.35, 0.9653], ["O", 0.6637, 0.3288, 0.9617], ["O", 0.1451, 0.2065, 0.8413], ["O", 0.0116, 0.0109, 0.9622], ["Lu", 0.2995, 0.1995, 0.8121], ["O", 0.3333, 0.1564, 0.9616], ["Lu", 0.6899, 0.1668, 0.7491], ["Mg", 0.8219, 0.325, 0.9323], ["Lu", 0.5035, 0.157, 0.6858], ["O", 0.7745, 0.0457, 0.8474], ["Lu", 0.3591, 0.6814, 0.8182], ["O", 0.8333, 0.1739, 0.962], ["Mg", 0.8373, 0.3095, 0.684], ["O", 0.9786, 0.3379, 0.9064], ["O", 0.1799, 0.3201, 0.6592], ["O", 0.5063, 0.5204, 0.9632], ["Mg", 0.543, 0.6072, 0.7473], ["O", 0.3741, 0.6497, 0.7264], ["O", 0.98, 0.4899, 0.9624], ["O", 0.8583, 0.1669, 0.7216], ["O", 0.3429, 0.1668, 0.6564], ["O", 0.2081, 0.2915, 0.7207], ["O", 0.2743, 0.4974, 0.8454], ["Mg", 0.488, 0.1679, 0.9333], ["O", 0.5084, 0.0132, 0.9624], ["Mg", 0.1764, 0.0247, 0.9324], ["O", 0.822, 0.1535, 0.6589], ["Mg", 0.111, 0.3576, 0.8183], ["O", 0.327, 0.6447, 0.6586], ["Lu", 0.7909, 0.2169, 0.8176], ["O", 0.3997, 0.4056, 0.7832], ["O", 0.5893, 0.1518, 0.841], ["Lu", 0.0079, 0.6831, 0.6825], ["O", 0.982, 0.9717, 0.7166], ["O", 0.3264, 0.0075, 0.9072], ["O", 0.5049, 0.4978, 0.6572], ["O", 0.5634, 0.7092, 0.8063], ["O", 0.8216, 0.5026, 0.9048], ["Lu", 0.0048, 0.6572, 0.9334], ["Lu", 0.035, 0.2188, 0.9346], ["O", 0.8341, 0.668, 0.9625], ["Mg", 0.0407, 0.8718, 0.8105], ["O", 0.4086, 0.8599, 0.8459], ["Lu", 0.4705, 0.6484, 0.9284], ["O", 0.3551, 0.8186, 0.7759], ["O", 0.1961, 0.1083, 0.7688], ["O", 0.5194, 0.9863, 0.7194], ["O", 0.4631, 0.1416, 0.7723], ["O", 0.1493, 0.5376, 0.7946], ["O", 0.1751, 0.7003, 0.9013], ["Lu", 0.1631, 0.1259, 0.6856], ["O", 0.6825, 0.8127, 0.7355], ["Lu", 0.1933, 0.6371, 0.7526], ["Mg", 0.5308, 0.8565, 0.7506], ["Mg", 0.6685, 0.5142, 0.6828], ["O", 0.6543, 0.8299, 0.6588], ["O", 0.2527, 0.9881, 0.8227]]}, "definitions": "The barrier for holes is the channel's valence edge less the insulator's, and that for electrons is the insulator's conduction edge less the channel's. By our own rule, the glass's valence edge passes over one filled level for every 20 anions, which in oxides usually puts it 0.2 to 0.7 eV under the highest, and with nitrogen can put it further. Its conduction edge passes over up to as many empty levels that are spread over fewer than ten atoms.", "run_times": ["r²SCAN and HSE06 on the channel's crystal (8 atoms): 8 s on 16 vCPUs (Intel Xeon).", "melt, quench and vibrations of the glass with PET-MAD, 6 runs (108 atoms): 1,909 to 2,036 s each on 4 vCPUs (AMD EPYC).", "r²SCAN relaxation of the glass in the DFT code, 6 runs (108 atoms): 130 to 658 s each on 16 vCPUs (AMD EPYC, Intel Xeon).", "levels of the glass in the DFT code, once with HSE06 and twice with dielectric-dependent PBE0, 6 runs (108 atoms): 650 to 868 s each on 16 vCPUs (AMD EPYC, Intel Xeon).", "melt and quench of the insulator on the channel with PET-MAD, 10 runs (281 atoms): 825 to 1,439 s each on 16 vCPUs (AMD EPYC, Intel Xeon).", "r²SCAN relaxation of the stack in the DFT code, 10 runs (377 atoms): 277 to 1,169 s each on 16 vCPUs (Intel Xeon)."]}